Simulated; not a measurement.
{"formula": "Mg5TaIr6", "space_group": "Immm", "property": "orbital make-up of the electronic states", "method": {"name": "r²SCAN, with Löwdin's projections of the states", "program": "our DFT code", "known_error": "In our tests on 61 crystals, our DFT code and VASP agreed within 0.05 eV on a centre and 1 point on a share nine times in ten, but another choice of orbitals often changes a share by 10 to 60% of itself, and typically moves a centre by 0.1 eV, or by 0.3 for an early metal's d and 0.7 for a metal's p."}, "notes": ["Our DFT code projects the states on free atoms' orbitals, made orthogonal by Löwdin's method, and our own script averages over energy, so counts and shares are approximate.", "A shell's centre is the mean energy of the middle 80% of its filled states, over all its element's atoms, and its marks are the means around their 10% and 90% points. Its count includes its share of the bonds, so a formally empty shell has one too.", "Energies are from the Fermi level, and states are counted down to −12 eV, or −17 for Ta 5d. A shell may have gaps between its marks, so its centre is a mean and needn't be a level. Weight in a distant band can pull a mark far out, and the centre too.", "Densities of states are of both spins, and are converged to about 5%, except beside narrow peaks and in dips. Those at the Fermi level are averaged over about 0.1 eV, so beside a steep edge they take in its tail.", "These states are calculated without spin–orbit coupling, which would split Ir 5d and Ta 5d."], "caution": "Some of these results are doubtful; see the notes after them.", "values": {"filled_shells": {"Ta 5d": {"electrons_per_atom": 3.9, "centre_eV": -3.66, "lower_mark_eV": -5.2, "upper_mark_eV": -1.3}, "Ir 5d": {"electrons_per_atom": 8.4, "centre_eV": -2.47, "lower_mark_eV": -4.4, "upper_mark_eV": -0.9}}, "states_at_the_fermi_level_per_eV_per_atom": 0.33, "mean_states_per_eV_per_atom_in_ranges_from_the_fermi_level": {"−1.5 to 0 eV": 0.93, "−0.3 to 0 eV": 0.33, "0 to 0.3 eV": 0.32, "0 to 1.5 eV": 0.21}, "shares_at_the_fermi_level_percent": {"Ir 5d": 50, "Ta 5d": 9, "the rest": 41}, "states_at_the_fermi_level_per_eV_per_atom_of_its_element": {"Ta 5d": 0.36, "Ir 5d": 0.33}}, "structure": {"cell": {"a": 4.383, "b": 6.235, "c": 13.113}, "sites": [["Mg", "2a", 0, 0, 0], ["Mg", "4i", 0, 0, 0.3303], ["Mg", "4j", 0.5, 0, 0.1672], ["Ta", "2d", 0.5, 0, 0.5], ["Ir", "4h", 0, 0.2464, 0.5], ["Ir", "8l", 0, 0.2522, 0.1642]], "relaxed_in": "r²SCAN", "starting_structure": "a calculated one from the Alexandria database"}, "ground_state": {"method": "r²SCAN", "program": "our DFT code", "energy_above_hull_meV_per_atom": 18, "magnetic_order": "none"}, "notes_on_the_results": {"notes": ["Within 1.5 eV of the Fermi level the density of states, per eV and atom and averaged over about 0.1 eV, is highest (1.53) at −1.40 eV. Within 1.5 eV of the Fermi level it is lowest (0.13) at +1.05 eV.", "The rest of the states lies in shells that aren't named, such as most elements' outer s, or in no orbital, as between the atoms. At the Fermi level it is so large that the named shells are a poor description. Most metals' empty p shells aren't projected on, so their neighbours' counts and shares take in part of that weight."]}, "run_times": {"this_property": ["Our DFT code, r²SCAN single point with density of states (12 atoms, 9×9×9 k-mesh, 16×16×16 k-mesh for the density of states): 52 s on 16 vCPUs (AMD EPYC)."]}}